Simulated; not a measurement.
{"formula": "KTi2Cl7", "space_group": "P2_1/m", "property": "magnetic ground state among collinear orders", "method": {"name": "r²SCAN+U+rVV10 (U = 1.4 eV on Ti)", "program": "dft", "known_error": "On oxides and halides with a U in our tests, it told rightly whether a magnet has a net moment or is an antiferromagnet in 158 of 184, missed measured ordered moments by 0.3 μB on average, and gave an order to 10 of 11 that really have none. Its competing phases and elements may have used any of our builds. Put on one zero, their energies agreed within 0.13 meV per atom in nine of ten, but about one magnetic run in fifty ended in another state."}, "notes": ["The moments are spins alone, and a site's is that within a sphere whose radius is about 0.4 of its atom's shortest bond.", "In our tests on five chlorides and bromides, the gap in r²SCAN with a U was up to 1.5 eV too narrow.", "A U can give moments to a compound with one d electron that really has none, as it does the metal SrVO₃, and VO₂, whose ions really pair."], "caution": "Some of these results are doubtful; see the notes after them.", "values": {"magnetic_order": "antiferromagnetic", "kind_of_order_is_decided_in_this_method": true, "net_moment_μB_per_formula_unit": 0.0, "site_moments_μB": {"Ti": [0.78, -0.78]}, "list_of_orders": [{"order": "the ground state's order (spins opposed in none of the Ti–Ti pairs at 3.25 Å, all at 3.55 Å, all at 5.64 Å and all at 5.95 Å)", "energy_meV_per_magnetic_atom": -8.0}, {"order": "spins opposed in none of the Ti–Ti pairs at 3.25 Å, all at 3.55 Å, none at 5.64 Å and all at 5.95 Å", "energy_meV_per_magnetic_atom": -8.0}, {"order": "spins opposed in none of the Ti–Ti pairs at 3.25 Å, all at 3.55 Å, none at 5.64 Å and none at 5.95 Å", "energy_meV_per_magnetic_atom": -7.9}, {"order": "spins opposed in none of the Ti–Ti pairs at 3.25 Å, all at 3.55 Å, all at 5.64 Å and none at 5.95 Å", "energy_meV_per_magnetic_atom": -7.9}, {"order": "spins opposed in all of the Ti–Ti pairs at 3.25 Å, all at 3.55 Å, none at 5.64 Å and none at 5.95 Å", "energy_meV_per_magnetic_atom": -7.0}, {"order": "parallel spins", "energy_meV_per_magnetic_atom": 0}]}, "structure": {"cell": {"a": 6.182, "b": 11.52, "c": 7.008, "beta": 90.83}, "sites": [["K", "2e", 0.0607, 0.25, 0.367], ["Ti", "4f", 0.4007, 0.1086, 0.8507], ["Cl", "2e", 0.0965, 0.25, 0.8652], ["Cl", "2e", 0.5496, 0.25, 0.6192], ["Cl", "2e", 0.5576, 0.25, 0.0876], ["Cl", "4f", 0.2384, 0.503, 0.6241], ["Cl", "4f", 0.2631, 0.0016, 0.1231]], "relaxed_in": "r²SCAN+U+rVV10 (U = 1.4 eV on Ti)", "starting_structure": "a guess, made by putting other elements into another crystal's structure, and relaxing or resizing it with learned potentials"}, "ground_state": {"method": "r²SCAN+U+rVV10", "program": "dft", "energy_above_hull_meV_per_atom": 2}, "notes_on_the_results": {"notes": ["By their coarse meshes of k-points, the list's energies can be several meV off.", "Spins are parallel out to 3.26 Å, and opposed in all of the Ti–Ti pairs at 3.47 Å. The spins form alternating (101) layers, 2.3 Å apart.", "This is the lowest state found from 18 collinear starts. The list's distances and energies, per Ti, are from rougher runs with fewer k-points, on the structure relaxed from parallel spins. With the two compared states relaxed and with the full k-points, this state lies 12.6 meV per Ti below parallel spins. The list leaves out further states, from −7.0 up.", "The electrons with a U may settle in several states, and this is the lowest that a search found in this cell."]}}